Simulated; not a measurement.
{"formula": "Sr6Bi2O11", "space_group": "P1", "property": "electric field gradients and quadrupole couplings", "method": {"name": "r²SCAN", "program": "dft", "known_error": "In our tests on 74 crystals, 83 quadrupole couplings of various elements lay typically 10% from the measured ones, and within 25% four times in five, though small ones can be far off."}, "notes": ["The gradients are for atoms at rest. Vzz is the tensor's principal value of largest size. A coupling is the size of eQVzz/h, for the isotope's tabulated quadrupole moment Q (Stone, IAEA, INDC(NDS)-0833, 2021, and for Bi arXiv:2503.19488). A site's number counts its element's sites in the structure's order. The gradients are calculated with harder PAW data than usual, which can change the gradients at elements other than Bi by about a tenth.", "Spin–orbit coupling is left out, which can move the gradients at and beside Bi. In our tests it moved some heavy elements' by next to nothing, and Bi's in Bi₂Se₃ by over half.", "The remaining notes are on the crystal's structure and ground state.", "The gap in r²SCAN is typically 20 to 30% too narrow, by our tests."], "caution": "Some of these results are doubtful; see the notes after them.", "structure": {"cell": {"a": 6.062, "b": 6.078, "c": 19.614, "alpha": 81.72, "beta": 82.38, "gamma": 60.26}, "sites": [["Sr", "1a", 0, 0, 0], ["Sr", "1a", 0.0226, 0.0851, 0.8166], ["Sr", "1a", 0.1755, 0.2592, 0.4023], ["Sr", "1a", 0.2254, 0.3612, 0.2188], ["Sr", "1a", 0.3082, 0.315, 0.0292], ["Sr", "1a", 0.3824, 0.4451, 0.6904], ["Sr", "1a", 0.4676, 0.5898, 0.5008], ["Sr", "1a", 0.5226, 0.6326, 0.3185], ["Sr", "1a", 0.6603, 0.7204, 0.9012], ["Sr", "1a", 0.6848, 0.801, 0.7186], ["Sr", "1a", 0.8238, 0.8909, 0.5278], ["Sr", "1a", 0.8713, 0.0465, 0.1902], ["Bi", "1a", 0.0212, 0.2485, 0.6094], ["Bi", "1a", 0.3383, 0.4038, 0.8598], ["Bi", "1a", 0.675, 0.6806, 0.1094], ["Bi", "1a", 0.8461, 0.9556, 0.3592], ["O", "1a", 0.0214, 0.6814, 0.1095], ["O", "1a", 0.0381, 0.526, 0.7933], ["O", "1a", 0.0817, 0.678, 0.9272], ["O", "1a", 0.0919, 0.0686, 0.295], ["O", "1a", 0.1524, 0.6894, 0.4186], ["O", "1a", 0.1639, 0.053, 0.5247], ["O", "1a", 0.1839, 0.4853, 0.5822], ["O", "1a", 0.2193, 0.1048, 0.6949], ["O", "1a", 0.231, 0.1444, 0.9131], ["O", "1a", 0.44, 0.6613, 0.8019], ["O", "1a", 0.4773, 0.8223, 0.0237], ["O", "1a", 0.5106, 0.0535, 0.1376], ["O", "1a", 0.5295, 0.212, 0.3041], ["O", "1a", 0.546, 0.5383, 0.1953], ["O", "1a", 0.5988, 0.1208, 0.7951], ["O", "1a", 0.6114, 0.8392, 0.4236], ["O", "1a", 0.6348, 0.2925, 0.9268], ["O", "1a", 0.6765, 0.5943, 0.6102], ["O", "1a", 0.7474, 0.2476, 0.4244], ["O", "1a", 0.7833, 0.0866, 0.635], ["O", "1a", 0.9076, 0.3078, 0.0813], ["O", "1a", 0.9231, 0.6827, 0.291]], "relaxed_in": "r²SCAN", "starting_structure": "a guess, made by putting other elements into another crystal's structure, and relaxing or resizing it with learned potentials"}, "values": {"sites": {"Sr1": {"Vzz_1e21_V_per_m2": 7.58, "asymmetry": 0.81, "isotope": "87Sr", "quadrupole_coupling_size_MHz": 55.9, "highest_NQR_line_MHz": 8.81}, "Sr2": {"Vzz_1e21_V_per_m2": 3.93, "asymmetry": 0.53, "isotope": "87Sr", "quadrupole_coupling_size_MHz": 29.0, "highest_NQR_line_MHz": 4.72}, "Sr3": {"Vzz_1e21_V_per_m2": -5.22, "asymmetry": 0.31, "isotope": "87Sr", "quadrupole_coupling_size_MHz": 38.5, "highest_NQR_line_MHz": 6.36}, "Sr4": {"Vzz_1e21_V_per_m2": 7.96, "asymmetry": 0.79, "isotope": "87Sr", "quadrupole_coupling_size_MHz": 58.7, "highest_NQR_line_MHz": 9.28}, "Sr5": {"Vzz_1e21_V_per_m2": 8.38, "asymmetry": 0.94, "isotope": "87Sr", "quadrupole_coupling_size_MHz": 61.8, "highest_NQR_line_MHz": 9.52}, "Sr6": {"Vzz_1e21_V_per_m2": -8.53, "asymmetry": 0.69, "isotope": "87Sr", "quadrupole_coupling_size_MHz": 62.9, "highest_NQR_line_MHz": 10.1}, "Sr7": {"Vzz_1e21_V_per_m2": 6.74, "asymmetry": 0.87, "isotope": "87Sr", "quadrupole_coupling_size_MHz": 49.7, "highest_NQR_line_MHz": 7.76}, "Sr8": {"Vzz_1e21_V_per_m2": 3.28, "asymmetry": 0.36, "isotope": "87Sr", "quadrupole_coupling_size_MHz": 24.2, "highest_NQR_line_MHz": 3.99}, "Sr9": {"Vzz_1e21_V_per_m2": 3.85, "asymmetry": 0.18, "isotope": "87Sr", "quadrupole_coupling_size_MHz": 28.4, "highest_NQR_line_MHz": 4.72}, "Sr10": {"Vzz_1e21_V_per_m2": 5.96, "asymmetry": 0.88, "isotope": "87Sr", "quadrupole_coupling_size_MHz": 44.0, "highest_NQR_line_MHz": 6.84}, "Sr11": {"Vzz_1e21_V_per_m2": -8.24, "asymmetry": 0.94, "isotope": "87Sr", "quadrupole_coupling_size_MHz": 60.8, "highest_NQR_line_MHz": 9.37}, "Sr12": {"Vzz_1e21_V_per_m2": 7.82, "asymmetry": 0.91, "isotope": "87Sr", "quadrupole_coupling_size_MHz": 57.7, "highest_NQR_line_MHz": 8.94}, "Bi1": {"Vzz_1e21_V_per_m2": -11.0, "asymmetry": 0.59, "Vzz_axis": "at 41° to its shortest bond (to O)", "isotope": "209Bi", "quadrupole_coupling_size_MHz": 113, "highest_NQR_line_MHz": 18.2}, "Bi2": {"Vzz_1e21_V_per_m2": -6.5, "asymmetry": 0.81, "Vzz_axis": "at 14° to its shortest bond (to O)", "isotope": "209Bi", "quadrupole_coupling_size_MHz": 66.3, "highest_NQR_line_MHz": 10.4}, "Bi3": {"Vzz_1e21_V_per_m2": -12.5, "asymmetry": 0.5, "Vzz_axis": "at 35° to its shortest bond (to O)", "isotope": "209Bi", "quadrupole_coupling_size_MHz": 128, "highest_NQR_line_MHz": 20.8}, "Bi4": {"Vzz_1e21_V_per_m2": 3.28, "asymmetry": 0.61, "Vzz_axis": "at 75° to its shortest bond (to O)", "isotope": "209Bi", "quadrupole_coupling_size_MHz": 33.5, "highest_NQR_line_MHz": 5.4}, "O1": {"Vzz_1e21_V_per_m2": 10.5, "asymmetry": 0.34, "isotope": "17O", "quadrupole_coupling_size_MHz": 6.49, "highest_NQR_line_MHz": 1.9}, "O2": {"Vzz_1e21_V_per_m2": 8.11, "asymmetry": 0.12, "isotope": "17O", "quadrupole_coupling_size_MHz": 5.02, "highest_NQR_line_MHz": 1.5}, "O3": {"Vzz_1e21_V_per_m2": 8.16, "asymmetry": 0.21, "isotope": "17O", "quadrupole_coupling_size_MHz": 5.05, "highest_NQR_line_MHz": 1.5}, "O4": {"Vzz_1e21_V_per_m2": 8.59, "asymmetry": 0.08, "isotope": "17O", "quadrupole_coupling_size_MHz": 5.32, "highest_NQR_line_MHz": 1.59}, "O5": {"Vzz_1e21_V_per_m2": 8.42, "asymmetry": 0.07, "isotope": "17O", "quadrupole_coupling_size_MHz": 5.21, "highest_NQR_line_MHz": 1.56}, "O6": {"Vzz_1e21_V_per_m2": 12.4, "asymmetry": 0.12, "isotope": "17O", "quadrupole_coupling_size_MHz": 7.66, "highest_NQR_line_MHz": 2.29}, "O7": {"Vzz_1e21_V_per_m2": 9.97, "asymmetry": 0.11, "isotope": "17O", "quadrupole_coupling_size_MHz": 6.17, "highest_NQR_line_MHz": 1.85}, "O8": {"Vzz_1e21_V_per_m2": 12.2, "asymmetry": 0.12, "isotope": "17O", "quadrupole_coupling_size_MHz": 7.53, "highest_NQR_line_MHz": 2.25}, "O9": {"Vzz_1e21_V_per_m2": 8.68, "asymmetry": 0.14, "isotope": "17O", "quadrupole_coupling_size_MHz": 5.37, "highest_NQR_line_MHz": 1.6}, "O10": {"Vzz_1e21_V_per_m2": 8.26, "asymmetry": 0.2, "isotope": "17O", "quadrupole_coupling_size_MHz": 5.11, "highest_NQR_line_MHz": 1.52}, "O11": {"Vzz_1e21_V_per_m2": 12.0, "asymmetry": 0.22, "isotope": "17O", "quadrupole_coupling_size_MHz": 7.46, "highest_NQR_line_MHz": 2.22}, "O12": {"Vzz_1e21_V_per_m2": 9.59, "asymmetry": 0.13, "isotope": "17O", "quadrupole_coupling_size_MHz": 5.94, "highest_NQR_line_MHz": 1.77}, "O13": {"Vzz_1e21_V_per_m2": 8.42, "asymmetry": 0.13, "isotope": "17O", "quadrupole_coupling_size_MHz": 5.21, "highest_NQR_line_MHz": 1.56}, "O14": {"Vzz_1e21_V_per_m2": 12.0, "asymmetry": 0.23, "isotope": "17O", "quadrupole_coupling_size_MHz": 7.42, "highest_NQR_line_MHz": 2.2}, "O15": {"Vzz_1e21_V_per_m2": 8.23, "asymmetry": 0.13, "isotope": "17O", "quadrupole_coupling_size_MHz": 5.1, "highest_NQR_line_MHz": 1.52}, "O16": {"Vzz_1e21_V_per_m2": 7.52, "asymmetry": 0.18, "isotope": "17O", "quadrupole_coupling_size_MHz": 4.66, "highest_NQR_line_MHz": 1.39}, "O17": {"Vzz_1e21_V_per_m2": 8.4, "asymmetry": 0.06, "isotope": "17O", "quadrupole_coupling_size_MHz": 5.2, "highest_NQR_line_MHz": 1.56}, "O18": {"Vzz_1e21_V_per_m2": 10.3, "asymmetry": 0.44, "isotope": "17O", "quadrupole_coupling_size_MHz": 6.38, "highest_NQR_line_MHz": 1.85}, "O19": {"Vzz_1e21_V_per_m2": 8.51, "asymmetry": 0.19, "isotope": "17O", "quadrupole_coupling_size_MHz": 5.27, "highest_NQR_line_MHz": 1.57}, "O20": {"Vzz_1e21_V_per_m2": 10.1, "asymmetry": 0.13, "isotope": "17O", "quadrupole_coupling_size_MHz": 6.26, "highest_NQR_line_MHz": 1.87}, "O21": {"Vzz_1e21_V_per_m2": 9.61, "asymmetry": 0.14, "isotope": "17O", "quadrupole_coupling_size_MHz": 5.95, "highest_NQR_line_MHz": 1.78}, "O22": {"Vzz_1e21_V_per_m2": 8.09, "asymmetry": 0.19, "isotope": "17O", "quadrupole_coupling_size_MHz": 5.01, "highest_NQR_line_MHz": 1.49}}}, "ground_state": {"method": "r²SCAN", "program": "dft", "energy_above_hull_meV_per_atom": 0, "magnetic_order": "none"}, "notes_on_the_results": {"notes": ["By Löwdin's projections, Bi1's p orbital along the axis of Vzz holds 0.59 electrons, and the two across it 0.58 each on average; Bi2's p orbital along the axis of Vzz holds 0.58 electrons, and the two across it 0.58 each on average; Bi3's p orbital along the axis of Vzz holds 0.59 electrons, and the two across it 0.58 each on average. These counts move charge from anions to cations, so they compare only between sites with like neighbours, and to about 0.03 electron. In our tests an imbalance of under 0.2 electron followed the gradient poorly.", "Where the asymmetry is near 1, Vzz's sign and axis say little."]}, "run_times": {"this_property": ["r²SCAN single point with electric field gradients (38 atoms, 60 k-points, 800 eV cutoff): 1.8 min on 16 vCPUs (AMD EPYC).", "r²SCAN single point (38 atoms, 60 k-points): 86 s on 16 vCPUs (AMD EPYC).", "Together these used 52 vCPU-minutes."]}}